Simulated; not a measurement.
{"formula": "YSc3O6", "space_group": "Ia-3", "property": "shifts of the vibrations at Γ with pressure", "method": {"name": "harmonic modes at Γ, from force constants by perturbation theory in r²SCAN, in cells with 2% less and more volume, with the shape and atoms relaxed", "program": "The DFT code, with our own scripts for the modes and their slopes", "known_error": "In our tests on 14 insulators without moments, half of 62 measured slopes, all under 10 cm⁻¹ per GPa, were met within 0.4, and nine in ten within 1.1."}, "notes": ["A Grüneisen parameter is −d ln ν/d ln V, and a slope is that times the frequency over the bulk modulus, both at zero pressure and 0 K.", "In our tests, two codes' Grüneisen parameters differed by up to 0.15 for lines above 170 cm⁻¹, and mostly by up to 0.4 for those from 90 to 150, and none under 90 was compared. For a line near 90 cm⁻¹ that pressure softens fast, they were −5.9 and −4.4.", "Polar modes are taken at their transverse frequencies.", "The remaining notes are on the crystal's structure and ground state.", "The gap in r²SCAN is typically 20 to 30% too narrow, by our tests."], "structure": {"cell": {"a": 10.032}, "sites": [["Y", "8a", 0, 0, 0], ["Sc", "24d", 0.2804, 0, 0.25], ["O", "48e", 0.1022, 0.1484, 0.6318]], "relaxed_in": "r²SCAN", "starting_structure": "an ordered model of a disordered alloy, made by putting other elements into a structure from the Materials Project or the Crystallography Open Database and relaxing it with the learned potential PET-OMat"}, "values": {"highest_mode_slope_cm-1_per_GPa": 4.7, "highest_mode_gruneisen_parameter": 1.26, "least_gruneisen_parameter_of_modes_from_50_cm-1": -1.9, "modes": [{"frequency_cm-1": 103, "symmetry": "Au", "allowed_in": "neither Raman nor infrared", "gruneisen_parameter": -1.9, "slope_cm-1_per_GPa": -1.1, "kinetic_energy_and_motion": "Y 81%"}, {"frequency_cm-1": 123, "symmetry": "Tu", "allowed_in": "infrared", "gruneisen_parameter": -0.8, "slope_cm-1_per_GPa": -0.6, "kinetic_energy_and_motion": "Y 74%"}, {"frequency_cm-1": 152, "symmetry": "Eu", "allowed_in": "neither Raman nor infrared", "gruneisen_parameter": 0.8, "slope_cm-1_per_GPa": 0.7, "kinetic_energy_and_motion": "Y 59%, Sc 31%"}, {"frequency_cm-1": 168, "symmetry": "Tu", "allowed_in": "infrared", "gruneisen_parameter": 0.6, "slope_cm-1_per_GPa": 0.6, "kinetic_energy_and_motion": "Y 70%, Sc 19%"}, {"frequency_cm-1": 174, "symmetry": "Tg", "allowed_in": "Raman", "gruneisen_parameter": 1.35, "slope_cm-1_per_GPa": 1.3, "kinetic_energy_and_motion": "Sc 92%"}, {"frequency_cm-1": 188, "symmetry": "Ag", "allowed_in": "Raman", "gruneisen_parameter": 2.55, "slope_cm-1_per_GPa": 2.7, "kinetic_energy_and_motion": "Sc 69%, O 31%"}, {"frequency_cm-1": 191, "symmetry": "Tu", "allowed_in": "infrared", "gruneisen_parameter": 1.29, "slope_cm-1_per_GPa": 1.4, "kinetic_energy_and_motion": "Sc 43%, Y 31%, O 26%"}, {"frequency_cm-1": 198, "symmetry": "Tg", "allowed_in": "Raman", "gruneisen_parameter": 0.29, "slope_cm-1_per_GPa": 0.3, "kinetic_energy_and_motion": "Sc 84%, O 16%"}, {"frequency_cm-1": 212, "symmetry": "Tu", "allowed_in": "infrared", "gruneisen_parameter": 1.73, "slope_cm-1_per_GPa": 2.1, "kinetic_energy_and_motion": "Sc 54%, O 25%, Y 21%"}, {"frequency_cm-1": 240, "symmetry": "Tg", "allowed_in": "Raman", "gruneisen_parameter": 2.19, "slope_cm-1_per_GPa": 3.0, "kinetic_energy_and_motion": "Sc 60%, O 40%"}, {"frequency_cm-1": 253, "symmetry": "Tu", "allowed_in": "infrared", "gruneisen_parameter": 1.99, "slope_cm-1_per_GPa": 2.9, "kinetic_energy_and_motion": "Sc 76%, O 18%"}, {"frequency_cm-1": 261, "symmetry": "Tu", "allowed_in": "infrared", "gruneisen_parameter": 2.41, "slope_cm-1_per_GPa": 3.6, "kinetic_energy_and_motion": "Sc 49%, O 42%; stretches Sc–O"}, {"frequency_cm-1": 271, "symmetry": "Tg", "allowed_in": "Raman", "gruneisen_parameter": 1.18, "slope_cm-1_per_GPa": 1.8, "kinetic_energy_and_motion": "O 79%, Sc 21%"}, {"frequency_cm-1": 277, "symmetry": "Eg", "allowed_in": "Raman", "gruneisen_parameter": 0.91, "slope_cm-1_per_GPa": 1.4, "kinetic_energy_and_motion": "Sc 69%, O 31%"}, {"frequency_cm-1": 285, "symmetry": "Eu", "allowed_in": "neither Raman nor infrared", "gruneisen_parameter": 2.11, "slope_cm-1_per_GPa": 3.4, "kinetic_energy_and_motion": "Sc 47%, Y 26%, O 26%"}, {"frequency_cm-1": 297, "symmetry": "Au", "allowed_in": "neither Raman nor infrared", "gruneisen_parameter": 1.11, "slope_cm-1_per_GPa": 1.9, "kinetic_energy_and_motion": "Sc 50%, O 36%"}, {"frequency_cm-1": 300, "symmetry": "Tu", "allowed_in": "infrared", "gruneisen_parameter": 1.51, "slope_cm-1_per_GPa": 2.6, "kinetic_energy_and_motion": "O 55%, Sc 32%"}, {"frequency_cm-1": 301, "symmetry": "Tg", "allowed_in": "Raman", "gruneisen_parameter": 1.94, "slope_cm-1_per_GPa": 3.3, "kinetic_energy_and_motion": "O 54%, Sc 46%; stretches Sc–O"}, {"frequency_cm-1": 309, "symmetry": "Tg", "allowed_in": "Raman", "gruneisen_parameter": 1.96, "slope_cm-1_per_GPa": 3.5, "kinetic_energy_and_motion": "Sc 53%, O 47%"}, {"frequency_cm-1": 332, "symmetry": "Eg", "allowed_in": "Raman", "gruneisen_parameter": 1.9, "slope_cm-1_per_GPa": 3.6, "kinetic_energy_and_motion": "O 83%, Sc 17%; stretches Sc–O"}, {"frequency_cm-1": 333, "symmetry": "Tu", "allowed_in": "infrared", "gruneisen_parameter": 1.65, "slope_cm-1_per_GPa": 3.1, "kinetic_energy_and_motion": "O 55%, Sc 25%, Y 21%"}, {"frequency_cm-1": 335, "symmetry": "Tg", "allowed_in": "Raman", "gruneisen_parameter": 1.61, "slope_cm-1_per_GPa": 3.1, "kinetic_energy_and_motion": "Sc 66%, O 34%"}, {"frequency_cm-1": 338, "symmetry": "Tu", "allowed_in": "infrared", "gruneisen_parameter": 1.97, "slope_cm-1_per_GPa": 3.8, "kinetic_energy_and_motion": "O 73%, Sc 24%; stretches Sc–O"}, {"frequency_cm-1": 357, "symmetry": "Au", "allowed_in": "neither Raman nor infrared", "gruneisen_parameter": 1.5, "slope_cm-1_per_GPa": 3.0, "kinetic_energy_and_motion": "O 77%, Sc 22%"}, {"frequency_cm-1": 366, "symmetry": "Tg", "allowed_in": "Raman", "gruneisen_parameter": 2.03, "slope_cm-1_per_GPa": 4.2, "kinetic_energy_and_motion": "O 91%; stretches Sc–O"}, {"frequency_cm-1": 369, "symmetry": "Tu", "allowed_in": "infrared", "gruneisen_parameter": 2.16, "slope_cm-1_per_GPa": 4.6, "kinetic_energy_and_motion": "O 73%, Sc 25%"}, {"frequency_cm-1": 372, "symmetry": "Eu", "allowed_in": "neither Raman nor infrared", "gruneisen_parameter": 1.19, "slope_cm-1_per_GPa": 2.5, "kinetic_energy_and_motion": "O 88%"}, {"frequency_cm-1": 383, "symmetry": "Ag", "allowed_in": "Raman", "gruneisen_parameter": 1.37, "slope_cm-1_per_GPa": 3.0, "kinetic_energy_and_motion": "O 74%, Sc 26%"}, {"frequency_cm-1": 399, "symmetry": "Tu", "allowed_in": "infrared", "gruneisen_parameter": 1.77, "slope_cm-1_per_GPa": 4.0, "kinetic_energy_and_motion": "O 62%, Sc 28%"}, {"frequency_cm-1": 415, "symmetry": "Tg", "allowed_in": "Raman", "gruneisen_parameter": 2.03, "slope_cm-1_per_GPa": 4.8, "kinetic_energy_and_motion": "O 80%, Sc 20%; stretches Sc–O"}, {"frequency_cm-1": 420, "symmetry": "Tu", "allowed_in": "infrared", "gruneisen_parameter": 1.33, "slope_cm-1_per_GPa": 3.2, "kinetic_energy_and_motion": "Sc 51%, O 44%"}, {"frequency_cm-1": 425, "symmetry": "Eg", "allowed_in": "Raman", "gruneisen_parameter": 1.66, "slope_cm-1_per_GPa": 4.0, "kinetic_energy_and_motion": "O 87%"}, {"frequency_cm-1": 429, "symmetry": "Tg", "allowed_in": "Raman", "gruneisen_parameter": 1.85, "slope_cm-1_per_GPa": 4.5, "kinetic_energy_and_motion": "O 89%"}, {"frequency_cm-1": 443, "symmetry": "Eu", "allowed_in": "neither Raman nor infrared", "gruneisen_parameter": 1.34, "slope_cm-1_per_GPa": 3.4, "kinetic_energy_and_motion": "O 85%"}, {"frequency_cm-1": 450, "symmetry": "Ag", "allowed_in": "Raman", "gruneisen_parameter": 1.95, "slope_cm-1_per_GPa": 5.0, "kinetic_energy_and_motion": "O 96%; stretches Sc–O"}, {"frequency_cm-1": 453, "symmetry": "Tu", "allowed_in": "infrared", "gruneisen_parameter": 1.02, "slope_cm-1_per_GPa": 2.6, "kinetic_energy_and_motion": "O 90%"}, {"frequency_cm-1": 464, "symmetry": "Au", "allowed_in": "neither Raman nor infrared", "gruneisen_parameter": 1.95, "slope_cm-1_per_GPa": 5.2, "kinetic_energy_and_motion": "O 83%, Sc 16%; stretches Sc–O"}, {"frequency_cm-1": 484, "symmetry": "Tg", "allowed_in": "Raman", "gruneisen_parameter": 1.21, "slope_cm-1_per_GPa": 3.3, "kinetic_energy_and_motion": "O 86%; stretches Sc–O"}, {"frequency_cm-1": 494, "symmetry": "Tu", "allowed_in": "infrared", "gruneisen_parameter": 1.64, "slope_cm-1_per_GPa": 4.6, "kinetic_energy_and_motion": "O 97%"}, {"frequency_cm-1": 500, "symmetry": "Tg", "allowed_in": "Raman", "gruneisen_parameter": 1.65, "slope_cm-1_per_GPa": 4.7, "kinetic_energy_and_motion": "O 99%; stretches Sc–O"}, {"frequency_cm-1": 518, "symmetry": "Tu", "allowed_in": "infrared", "gruneisen_parameter": 1.67, "slope_cm-1_per_GPa": 4.9, "kinetic_energy_and_motion": "O 98%; stretches Sc–O"}, {"frequency_cm-1": 538, "symmetry": "Au", "allowed_in": "neither Raman nor infrared", "gruneisen_parameter": 1.16, "slope_cm-1_per_GPa": 3.5, "kinetic_energy_and_motion": "O 95%; stretches Sc–O"}, {"frequency_cm-1": 586, "symmetry": "Tg", "allowed_in": "Raman", "gruneisen_parameter": 1.05, "slope_cm-1_per_GPa": 3.5, "kinetic_energy_and_motion": "O 88%"}, {"frequency_cm-1": 606, "symmetry": "Tu", "allowed_in": "infrared", "gruneisen_parameter": 1.37, "slope_cm-1_per_GPa": 4.7, "kinetic_energy_and_motion": "O 88%; stretches Sc–O"}, {"frequency_cm-1": 609, "symmetry": "Ag", "allowed_in": "Raman", "gruneisen_parameter": 1.09, "slope_cm-1_per_GPa": 3.8, "kinetic_energy_and_motion": "O 100%"}, {"frequency_cm-1": 613, "symmetry": "Eg", "allowed_in": "Raman", "gruneisen_parameter": 1.33, "slope_cm-1_per_GPa": 4.7, "kinetic_energy_and_motion": "O 99%; stretches Sc–O"}, {"frequency_cm-1": 641, "symmetry": "Eu", "allowed_in": "neither Raman nor infrared", "gruneisen_parameter": 1.35, "slope_cm-1_per_GPa": 4.9, "kinetic_energy_and_motion": "O 90%; stretches Sc–O"}, {"frequency_cm-1": 652, "symmetry": "Tg", "allowed_in": "Raman", "gruneisen_parameter": 1.26, "slope_cm-1_per_GPa": 4.7, "kinetic_energy_and_motion": "O 89%; stretches Sc–O"}], "bulk_modulus_GPa": 175}, "ground_state": {"method": "r²SCAN", "program": "dft", "energy_above_hull_meV_per_atom": 33, "magnetic_order": "none"}, "notes_on_the_results": {"notes": ["A separate calculation of its harmonic spectrum, by frozen waves, found no imaginary mode at its own wavevectors."]}, "run_times": {"this_property": ["r²SCAN relaxation in a fixed cell, 3 runs (40 atoms, 5×5×5 k-mesh): from 13 s (1 step) to 23 s (3 steps) on 16 vCPUs (AMD EPYC), summing to 55 s.", "r²SCAN DFPT Γ-point phonons with their ground state, 3 runs (40 atoms, 3×3×3 k-mesh): 75 to 82 s each on 16 vCPUs (AMD EPYC), summing to 3.9 min.", "Together these used 78 vCPU-minutes."]}}